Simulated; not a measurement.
{"formula": "Cs2Co2PtSe4", "space_group": "Fmmm", "property": "Bader charges", "method": {"name": "r²SCAN+rVV10, with Bader's analysis of the density", "program": "our DFT code", "known_error": "In our tests on over 100 crystals, our DFT code's and VASP's mean charges of an element differed by 0.01 e in the median, and by about 0.3 e at most, in perchlorates, where our DFT code's match a calculation with all the electrons."}, "notes": ["A Bader charge is not an oxidation state: in a salt it's usually smaller, and in an alloy it also counts how the atoms share the space.", "Our own script averages the atoms' charges, and gives any maximum of the density on a bond between two like atoms of a non-metal or metalloid to those atoms.", "The values leave out spin–orbit coupling.", "The remaining notes are on the crystal's structure and ground state.", "r²SCAN's large moments can open a gap in a chalcogenide or pnictide of Fe, Co or Ni that is really a metal, as FeSe is, though a real gap may also be over twice as wide.", "r²SCAN+rVV10 can choose the wrong magnetic order, or give one to a crystal that really has none."], "values": {"mean_charges_e": {"Cs": 0.78, "Co": 0.53, "Pt": -0.17, "Se": -0.61}, "mean_basin_volumes_Å3": {"Cs": 35.4, "Co": 14.6, "Pt": 23.6, "Se": 29.4}}, "structure": {"cell": {"a": 6.207, "b": 10.809, "c": 14.385}, "sites": [["Cs", "8i", 0, 0, 0.3403], ["Co", "8e", 0.25, 0.25, 0], ["Pt", "4a", 0, 0, 0], ["Se", "16m", 0, 0.1745, 0.1105]], "relaxed_in": "r²SCAN+rVV10", "starting_structure": "a calculated one, made by putting other elements into a structure from the Materials Project or the Crystallography Open Database and relaxing it with the learned potential PET-OMat"}, "ground_state": {"method": "r²SCAN+rVV10", "program": "our DFT code", "energy_above_hull_meV_per_atom": 58, "magnetic_order": "antiferromagnetic"}, "run_times": {"this_property": ["Our DFT code, r²SCAN+rVV10 single point with Bader charges (9 atoms, 192 k-points, spin-polarised): 57 s on 16 vCPUs (Intel Xeon)."]}}